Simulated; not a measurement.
{"formula": "MgSe", "space_group": "R3m", "property": "infrared spectrum", "method": {"name": "r²SCAN+rVV10, from the harmonic vibrations at Γ and the Born charges, with the response to a field in r²SCAN", "program": "dft", "known_error": "In our tests of r²SCAN on 200 measured infrared and Raman lines of 41 crystals, half of the frequencies were within 1.6% and nine in ten within 7%, soft ones worst, but no intensity was compared with a measurement."}, "notes": ["By symmetry, the optical modes are 5A1 + 5E, seen in both Raman and infrared spectra.", "Only a few kinds of bond are examined in naming a mode's motion, so it may also stretch others.", "The lines are at their harmonic, transverse frequencies. Stability away from Γ wasn't calculated. Intensities are areas, averaged over directions and for a mole of the formula as it's written. A relative one has the largest as 100. Brackets give the direction of the field that is absorbed. Only the main shares of the kinetic energy are given.", "The remaining notes are on the crystal's structure and ground state.", "The gap in r²SCAN+rVV10 is typically 20 to 30% too narrow, by our tests."], "values": {"infrared_active_lines": 10, "strongest_line_cm-1": 278, "its_intensity_km_per_mol": 332, "total_intensity_km_per_mol": 565, "highest_polar_longitudinal_frequency_cm-1": 346, "lines": [{"frequency_cm-1": 51, "symmetry": "E (⊥ c)", "relative_intensity": 0, "raman_active": true, "kinetic_energy": "Se 77%, Mg 23%"}, {"frequency_cm-1": 53, "symmetry": "E (⊥ c)", "relative_intensity": 0, "raman_active": true, "kinetic_energy": "Se 77%, Mg 23%"}, {"frequency_cm-1": 141, "symmetry": "A1 (∥ c)", "relative_intensity": 0, "raman_active": true, "kinetic_energy": "Se 88%"}, {"frequency_cm-1": 143, "symmetry": "A1 (∥ c)", "relative_intensity": 0, "raman_active": true, "kinetic_energy": "Se 88%"}, {"frequency_cm-1": 271, "symmetry": "A1 (∥ c)", "relative_intensity": 59, "raman_active": true, "kinetic_energy": "Mg 76%, Se 24%", "motion": "stretches Mg–Se"}, {"frequency_cm-1": 274, "symmetry": "E (⊥ c)", "relative_intensity": 8, "raman_active": true, "kinetic_energy": "Mg 77%, Se 23%", "motion": "stretches Mg–Se"}, {"frequency_cm-1": 276, "symmetry": "E (⊥ c)", "relative_intensity": 4, "raman_active": true, "kinetic_energy": "Mg 77%, Se 23%", "motion": "stretches Mg–Se"}, {"frequency_cm-1": 278, "symmetry": "E (⊥ c)", "relative_intensity": 100, "raman_active": true, "kinetic_energy": "Mg 77%, Se 23%", "motion": "stretches Mg–Se"}, {"frequency_cm-1": 314, "symmetry": "A1 (∥ c)", "relative_intensity": 0, "raman_active": true, "kinetic_energy": "Mg 88%", "motion": "stretches Mg–Se"}, {"frequency_cm-1": 318, "symmetry": "A1 (∥ c)", "relative_intensity": 0, "raman_active": true, "kinetic_energy": "Mg 88%", "motion": "stretches Mg–Se"}]}, "structure": {"cell": {"a": 4.202, "c": 30.66}, "sites": [["Mg", "3a", 0, 0, 0], ["Mg", "3a", 0, 0, 0.2218], ["Mg", "3a", 0, 0, 0.4443], ["Se", "3a", 0, 0, 0.0838], ["Se", "3a", 0, 0, 0.3058], ["Se", "3a", 0, 0, 0.5281]], "relaxed_in": "r²SCAN+rVV10", "starting_structure": "a calculated one from the Alexandria database"}, "ground_state": {"method": "r²SCAN+rVV10", "program": "dft", "energy_above_hull_meV_per_atom": 20, "magnetic_order": "none"}, "notes_on_the_results": {"notes": ["The Born charges, as means over directions and each element's atoms, are 1.90 for Mg and −1.90 for Se.", "The remaining notes are on the crystal's structure and ground state.", "The crystal lies 20 meV per atom above another structure of this formula, a measured one (COD 9008673) in space group Fm-3m."]}, "run_times": {"this_property": ["r²SCAN+rVV10 finite-difference Γ-point phonons with their ground state (6 atoms, 100 k-points): 27 s on 16 vCPUs (AMD EPYC).", "r²SCAN DFPT permittivity and Born charges with their ground state (6 atoms, 100 k-points, further k-points of its own for the field's response): 33 s on 4 vCPUs (AMD EPYC).", "Together these used 9.4 vCPU-minutes."]}}